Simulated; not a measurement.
{"formula": "Ca2ZnAs2", "space_group": "Ibam", "property": "electric field gradients and quadrupole couplings", "method": {"name": "r²SCAN", "program": "dft", "known_error": "In our tests on 74 crystals, 83 quadrupole couplings of various elements lay typically 10% from the measured ones, and within 25% four times in five, though small ones can be far off."}, "notes": ["The gradients are for atoms at rest. Vzz is the tensor's principal value of largest size. A coupling is the size of eQVzz/h, for the isotope's tabulated quadrupole moment Q (Stone, IAEA, INDC(NDS)-0833, 2021)."], "structure": {"cell": {"a": 6.377, "b": 12.195, "c": 6.087}, "sites": [["Ca", "8j", 0.1915, 0.3609, 0], ["Zn", "4a", 0, 0, 0.25], ["As", "8j", 0.2233, 0.1176, 0]], "relaxed_in": "r²SCAN", "starting_structure": "a guess, made by putting other elements into another crystal's structure, and relaxing or resizing it with learned potentials"}, "values": {"sites": {"Ca": {"Vzz_1e21_V_per_m2": -1.04, "asymmetry": 0.02, "isotope": "43Ca", "quadrupole_coupling_size_MHz": 1.03, "highest_NQR_line_MHz": 0.221}, "Zn": {"Vzz_1e21_V_per_m2": 1.01, "asymmetry": 0.55, "isotope": "67Zn", "quadrupole_coupling_size_MHz": 2.98, "highest_NQR_line_MHz": 0.848}, "As": {"Vzz_1e21_V_per_m2": -8.76, "asymmetry": 0.56, "Vzz_axis": "at 87° to its shortest bond (to Zn)", "isotope": "75As", "quadrupole_coupling_size_MHz": 65.9, "highest_NQR_line_MHz": 34.6}}}, "ground_state": {"method": "r²SCAN", "program": "dft", "energy_above_hull_meV_per_atom": 37, "magnetic_order": "none"}, "notes_on_the_results": {"notes": ["By Löwdin's projections, As's p orbital along the axis of Vzz holds 1.54 electrons, and the two across it 1.45 each on average. These counts move charge from anions to cations, so they compare only between sites with like neighbours, and to about 0.03 electron. In our tests an imbalance of under 0.2 electron followed the gradient poorly.", "The remaining notes are on the crystal's structure and ground state.", "The crystal lies 37 meV per atom above another structure of this formula, one built by analogy with a form of Ca₂CdAs₂, in space group Cmc2_1.", "At its size, the gap in r²SCAN is typically 20 to 40% too narrow, by our tests, and can be under half the real one."]}, "run_times": {"this_property": ["r²SCAN single point with electric field gradients (10 atoms, 180 k-points): 13 s on 4 vCPUs (AMD EPYC).", "r²SCAN single point (10 atoms, 180 k-points): 19 s on 4 vCPUs (AMD EPYC).", "Together these used 2.1 vCPU-minutes."]}}